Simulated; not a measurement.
{"formula": "In3Ga12Sn", "space_group": "P4/mmm", "property": "Bader charges", "method": {"name": "r²SCAN, with Bader's analysis of the density", "program": "our DFT code", "known_error": "In our tests on over 100 crystals, our DFT code's and VASP's mean charges of an element differed by 0.01 e in the median, and by about 0.3 e at most, in perchlorates, where our DFT code's match a calculation with all the electrons."}, "notes": ["Sites are numbered by element in the order of the structure's list, and are given only where an element's atoms differ by 0.05 e or more.", "A Bader charge is not an oxidation state: in a salt it's usually smaller, and in an alloy it also counts how the atoms share the space.", "Our own script averages the atoms' charges, and gives any maximum of the density on a bond between two like atoms of a non-metal or metalloid to those atoms.", "Electrons between the atoms, as in an electride, count as an atom's unless the density has a maximum there.", "The values leave out spin–orbit coupling.", "The remaining notes are on the crystal's structure and ground state.", "r²SCAN puts grey tin, the reference for Sn, about 0.1 eV per atom too far below white tin, the metal (against the real difference in Mehl et al., arXiv:2010.07168). So a metal's formation energy can be about 0.1 eV too high for each Sn atom, as our fit to measured intermetallics also finds, with a wide scatter. That changes its energy above the hull only where elemental Sn is a competing phase."], "caution": "The crystal's structure or ground state is in some doubt; see the notes after the results.", "values": {"mean_charges_e": {"In": 0.2, "Ga": -0.05, "Sn": 0.05}, "charges_of_unlike_sites_e": {"In1": 0.16, "In2": 0.22, "Ga1": -0.11, "Ga2": -0.03, "Ga3": -0.12, "Ga4": -0.05, "Ga5": -0.02}, "mean_basin_volumes_Å3": {"In": 22.6, "Ga": 19.7, "Sn": 23.3}}, "structure": {"cell": {"a": 4.034, "c": 20.125}, "sites": [["In", "1a", 0, 0, 0], ["In", "2g", 0, 0, 0.235], ["Ga", "1c", 0.5, 0.5, 0], ["Ga", "1d", 0.5, 0.5, 0.5], ["Ga", "2h", 0.5, 0.5, 0.2786], ["Ga", "4i", 0, 0.5, 0.1194], ["Ga", "4i", 0, 0.5, 0.3766], ["Sn", "1b", 0, 0, 0.5]], "relaxed_in": "r²SCAN", "starting_structure": "a calculated one from the Alexandria database"}, "ground_state": {"method": "r²SCAN", "program": "our DFT code", "energy_above_hull_meV_per_atom": 149, "magnetic_order": "none"}, "notes_on_the_results": {"notes": ["The remaining notes are on the crystal's structure and ground state.", "The crystal's relaxation moved far from the starting structure.", "Started from a learned potential's guess instead, DFT relaxes the crystal into another form, with space group P4/mmm and 20.50 Å³ per atom, which is 3 meV per atom lower."]}, "run_times": {"this_property": ["Our DFT code, r²SCAN single point with Bader charges (16 atoms, 676 k-points): 41 s on 16 vCPUs (Intel Xeon)."]}}